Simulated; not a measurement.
{"formula": "MnSbF4", "space_group": "I4_1/amd", "property": "band gap and magnetic moments under pressure", "method": {"name": "r²SCAN+U (U = 1.7 eV on Mn), from cells of slightly less and more volume with the shape and atoms relaxed, at 0 K", "program": "dft", "known_error": "In our tests of r²SCAN on nine mostly stiff crystals without moments, the gap's dE/d ln V was on average 1.0 eV from the measured one and its dE/dP 7 meV per GPa, though a soft crystal's error per GPa can be many times that, and those tests say nothing of a magnet's slopes."}, "notes": ["The slopes leave out spin–orbit coupling, which can change them.", "The remaining notes are on the crystal's structure and ground state.", "In our tests on five chlorides and bromides, the gap in r²SCAN with a U was up to 1.5 eV too narrow. We have tested no fluoride, whose gap may be several eV too narrow.", "r²SCAN+U can choose the wrong magnetic order, or give one to a crystal that really has none."], "caution": "Some of these results are doubtful; see the notes after them.", "structure": {"origin_choice": 2, "cell": {"a": 8.003, "c": 5.961}, "sites": [["Mn", "4a", 0, 0.75, 0.125], ["Sb", "4b", 0, 0.25, 0.375], ["F", "16h", 0, 0.0136, 0.7375]], "relaxed_in": "r²SCAN+U (U = 1.7 eV on Mn)", "starting_structure": "a calculated one from the Alexandria database"}, "values": {"gap_slope_with_pressure_meV_per_GPa": null, "gap_slope_with_log_volume_eV": null, "least_direct_gap_slope_with_log_volume_eV": 1.77, "log_moment_slope_with_log_volume": 0.35, "hydrostatic_bulk_modulus_GPa": 62.3}, "ground_state": {"method": "r²SCAN+U", "program": "dft", "energy_above_hull_meV_per_atom": 373, "band_gap_eV": 0.93, "band_gap_with_spin_orbit_eV": 0.89, "magnetic_order": "antiferromagnetic"}, "notes_on_the_results": {"notes": ["With 2% less and more volume (steps of 0.02 in ln V), and the shape and atoms relaxed, in the same magnetic order, the pressure changes by +1.32 and −1.17 GPa, which is a bulk modulus of 62.3 GPa. Each 1% of volume changes a by 0.14% and c by 0.73%.", "The r²SCAN+U gap changes by −21 meV when squeezed and by −1 meV when stretched. Those make no single slope. The squeezed side alone gives a dE/d ln V of 1.04 eV and the stretched side −0.07, and neither counts as a result.", "The least direct gap changes by −36 meV when squeezed and by +35 meV when stretched, so its dE/d ln V is 1.77 eV and its dE/dP is −28.4 meV per GPa.", "The integral of the spin density's size, which is 0.88 μB per atom, changes by −0.71% when squeezed and by +0.69% when stretched, so d ln m/d ln V is 0.35.", "In this method a strain lowers the structure's energy, so it is mechanically unstable, and these results are for it with its symmetry kept."]}, "run_times": {"this_property": ["r²SCAN+U relaxation in a fixed cell, 7 runs (12 atoms, 256 k-points, spin-polarised): from 14 s (1 step) to 29 s (4 steps) on 16 vCPUs, summing to 2.7 min.", "r²SCAN+U single point with band energies, 3 runs (12 atoms, 256 k-points, spin-polarised): from 7 s (bands at 27 k-points) to 13 s (bands at 26 k-points) on 16 vCPUs (AMD EPYC), summing to 32 s.", "Together these used 51 vCPU-minutes."]}}